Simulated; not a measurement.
{"formula": "TiTa3(PO4)6", "space_group": "P1", "property": "electric field gradients and quadrupole couplings", "method": {"name": "r²SCAN+U (U = 1.4 eV on Ti)", "program": "dft", "known_error": "In our tests on 74 crystals, none a known magnet or with a U, 83 quadrupole couplings lay typically 10% from the measured ones, but small ones can be far off, and in four salts with nearly degenerate d orbitals Fe's Mössbauer splittings were mostly 1.6 to 3 times too large."}, "notes": ["The gradients are for atoms at rest. Vzz is the tensor's principal value of largest size. A coupling is the size of eQVzz/h, for the isotope's tabulated quadrupole moment Q (Stone, IAEA, INDC(NDS)-0833, 2021). A site's number counts its element's sites in the structure's order.", "Spin–orbit coupling is left out, which can move the gradients at and beside Ta. In our tests it moved some heavy elements' by next to nothing, and Bi's in Bi₂Se₃ by over half.", "The gradients are those of the magnetic state, whose order, uneven filling of the orbitals or slight distortion can give a site a gradient or an asymmetry that the structure's symmetry forbids. Where it makes a site's atoms differ, the largest is given. An NQR line leaves out the hyperfine field of that order, which would split it.", "The remaining notes are on the crystal's structure and ground state.", "r²SCAN+U can choose the wrong magnetic order, or give one to a crystal that really has none.", "A U can give moments to a compound with one d electron that really has none, as it does the metal SrVO₃, and VO₂, whose ions really pair.", "With a U, an order of the d orbitals can distort a crystal far more than it really does."], "caution": "The crystal's structure or ground state is in some doubt; see the notes after the results.", "structure": {"cell": {"a": 8.674, "b": 8.681, "c": 8.935, "alpha": 90.17, "beta": 118.78, "gamma": 119.96}, "sites": [["Ti", "1a", 0, 0, 0], ["Ta", "1a", 0.0007, 0.4995, 0.4998], ["Ta", "1a", 0.5689, 0.2837, 0.852], ["Ta", "1a", 0.5692, 0.7844, 0.3498], ["P", "1a", 0.0673, 0.3935, 0.1716], ["P", "1a", 0.0683, 0.1753, 0.6795], ["P", "1a", 0.5015, 0.1079, 0.1752], ["P", "1a", 0.5064, 0.8913, 0.6811], ["P", "1a", 0.7836, 0.6737, 0.1735], ["P", "1a", 0.7883, 0.6131, 0.6794], ["O", "1a", 0.0561, 0.1583, 0.8396], ["O", "1a", 0.0558, 0.217, 0.1468], ["O", "1a", 0.0721, 0.4373, 0.341], ["O", "1a", 0.0899, 0.3568, 0.6435], ["O", "1a", 0.2667, 0.1903, 0.7069], ["O", "1a", 0.2746, 0.5639, 0.2001], ["O", "1a", 0.287, 0.7307, 0.6411], ["O", "1a", 0.3152, 0.0958, 0.1545], ["O", "1a", 0.4932, 0.928, 0.2], ["O", "1a", 0.5054, 0.8605, 0.5104], ["O", "1a", 0.5178, 0.0742, 0.7072], ["O", "1a", 0.5211, 0.1376, 0.0129], ["O", "1a", 0.6301, 0.4939, 0.01], ["O", "1a", 0.633, 0.4415, 0.706], ["O", "1a", 0.6399, 0.7109, 0.1994], ["O", "1a", 0.6502, 0.6402, 0.5069], ["O", "1a", 0.6803, 0.8964, 0.844], ["O", "1a", 0.7116, 0.2695, 0.3456], ["O", "1a", 0.8701, 0.0081, 0.5071], ["O", "1a", 0.8778, 0.3835, 0.0092], ["O", "1a", 0.9014, 0.6303, 0.3424], ["O", "1a", 0.917, 0.5592, 0.6466], ["O", "1a", 0.9397, 0.7852, 0.8403], ["O", "1a", 0.9412, 0.837, 0.1536]], "relaxed_in": "r²SCAN+U (U = 1.4 eV on Ti)", "starting_structure": "a guess, made by putting other elements into another crystal's structure, and relaxing or resizing it with learned potentials"}, "values": {"sites": {"Ti": {"Vzz_1e21_V_per_m2": 8.52, "asymmetry": 0.16, "Vzz_axis": "at 25° to its shortest bond (to O)", "isotope": "49Ti", "quadrupole_coupling_size_MHz": 50.9, "highest_NQR_line_MHz": 10.9}, "Ta1": {"Vzz_1e21_V_per_m2": 5.66, "asymmetry": 0.33, "isotope": "181Ta", "quadrupole_coupling_size_MHz": 434, "highest_NQR_line_MHz": 92.0}, "Ta2": {"Vzz_1e21_V_per_m2": 5.02, "asymmetry": 0.45, "isotope": "181Ta", "quadrupole_coupling_size_MHz": 385, "highest_NQR_line_MHz": 80.8}, "Ta3": {"Vzz_1e21_V_per_m2": -1.73, "asymmetry": 0.62, "isotope": "181Ta", "quadrupole_coupling_size_MHz": 132, "highest_NQR_line_MHz": 27.2}, "P1": {"Vzz_1e21_V_per_m2": -3.04, "asymmetry": 0.35}, "P2": {"Vzz_1e21_V_per_m2": -3.21, "asymmetry": 0.27}, "P3": {"Vzz_1e21_V_per_m2": -3.79, "asymmetry": 0.27}, "P4": {"Vzz_1e21_V_per_m2": -3.4, "asymmetry": 0.22}, "P5": {"Vzz_1e21_V_per_m2": -3.65, "asymmetry": 0.24}, "P6": {"Vzz_1e21_V_per_m2": -2.79, "asymmetry": 0.32}, "O1": {"Vzz_1e21_V_per_m2": 9.1, "asymmetry": 0.09, "isotope": "17O", "quadrupole_coupling_size_MHz": 5.63, "highest_NQR_line_MHz": 1.69}, "O2": {"Vzz_1e21_V_per_m2": 9.31, "asymmetry": 0.06, "isotope": "17O", "quadrupole_coupling_size_MHz": 5.76, "highest_NQR_line_MHz": 1.73}, "O3": {"Vzz_1e21_V_per_m2": 10.1, "asymmetry": 0.08, "isotope": "17O", "quadrupole_coupling_size_MHz": 6.23, "highest_NQR_line_MHz": 1.87}, "O4": {"Vzz_1e21_V_per_m2": 9.73, "asymmetry": 0.05, "isotope": "17O", "quadrupole_coupling_size_MHz": 6.02, "highest_NQR_line_MHz": 1.81}, "O5": {"Vzz_1e21_V_per_m2": 9.8, "asymmetry": 0.04, "isotope": "17O", "quadrupole_coupling_size_MHz": 6.06, "highest_NQR_line_MHz": 1.82}, "O6": {"Vzz_1e21_V_per_m2": 9.8, "asymmetry": 0.07, "isotope": "17O", "quadrupole_coupling_size_MHz": 6.07, "highest_NQR_line_MHz": 1.82}, "O7": {"Vzz_1e21_V_per_m2": 9.71, "asymmetry": 0.06, "isotope": "17O", "quadrupole_coupling_size_MHz": 6.01, "highest_NQR_line_MHz": 1.8}, "O8": {"Vzz_1e21_V_per_m2": 9.12, "asymmetry": 0.1, "isotope": "17O", "quadrupole_coupling_size_MHz": 5.64, "highest_NQR_line_MHz": 1.69}, "O9": {"Vzz_1e21_V_per_m2": 9.67, "asymmetry": 0.08, "isotope": "17O", "quadrupole_coupling_size_MHz": 5.99, "highest_NQR_line_MHz": 1.79}, "O10": {"Vzz_1e21_V_per_m2": 10.0, "asymmetry": 0.01, "isotope": "17O", "quadrupole_coupling_size_MHz": 6.21, "highest_NQR_line_MHz": 1.86}, "O11": {"Vzz_1e21_V_per_m2": 9.73, "asymmetry": 0.05, "isotope": "17O", "quadrupole_coupling_size_MHz": 6.03, "highest_NQR_line_MHz": 1.81}, "O12": {"Vzz_1e21_V_per_m2": 10.0, "asymmetry": 0.07, "isotope": "17O", "quadrupole_coupling_size_MHz": 6.22, "highest_NQR_line_MHz": 1.86}, "O13": {"Vzz_1e21_V_per_m2": 9.96, "asymmetry": 0.1, "isotope": "17O", "quadrupole_coupling_size_MHz": 6.16, "highest_NQR_line_MHz": 1.85}, "O14": {"Vzz_1e21_V_per_m2": 9.87, "asymmetry": 0.06, "isotope": "17O", "quadrupole_coupling_size_MHz": 6.11, "highest_NQR_line_MHz": 1.83}, "O15": {"Vzz_1e21_V_per_m2": 9.65, "asymmetry": 0.08, "isotope": "17O", "quadrupole_coupling_size_MHz": 5.97, "highest_NQR_line_MHz": 1.79}, "O16": {"Vzz_1e21_V_per_m2": 10.1, "asymmetry": 0.01, "isotope": "17O", "quadrupole_coupling_size_MHz": 6.28, "highest_NQR_line_MHz": 1.88}, "O17": {"Vzz_1e21_V_per_m2": 9.01, "asymmetry": 0.07, "isotope": "17O", "quadrupole_coupling_size_MHz": 5.58, "highest_NQR_line_MHz": 1.67}, "O18": {"Vzz_1e21_V_per_m2": 9.92, "asymmetry": 0.09, "isotope": "17O", "quadrupole_coupling_size_MHz": 6.14, "highest_NQR_line_MHz": 1.84}, "O19": {"Vzz_1e21_V_per_m2": 10.1, "asymmetry": 0.02, "isotope": "17O", "quadrupole_coupling_size_MHz": 6.25, "highest_NQR_line_MHz": 1.88}, "O20": {"Vzz_1e21_V_per_m2": 10.1, "asymmetry": 0.09, "isotope": "17O", "quadrupole_coupling_size_MHz": 6.26, "highest_NQR_line_MHz": 1.87}, "O21": {"Vzz_1e21_V_per_m2": 9.96, "asymmetry": 0.11, "isotope": "17O", "quadrupole_coupling_size_MHz": 6.16, "highest_NQR_line_MHz": 1.84}, "O22": {"Vzz_1e21_V_per_m2": 9.8, "asymmetry": 0.06, "isotope": "17O", "quadrupole_coupling_size_MHz": 6.06, "highest_NQR_line_MHz": 1.82}, "O23": {"Vzz_1e21_V_per_m2": 9.25, "asymmetry": 0.04, "isotope": "17O", "quadrupole_coupling_size_MHz": 5.73, "highest_NQR_line_MHz": 1.72}, "O24": {"Vzz_1e21_V_per_m2": 9.1, "asymmetry": 0.06, "isotope": "17O", "quadrupole_coupling_size_MHz": 5.63, "highest_NQR_line_MHz": 1.69}}}, "ground_state": {"method": "r²SCAN+U", "program": "dft", "energy_above_hull_meV_per_atom": 0, "magnetic_order": "ferromagnetic", "kind_of_order_is_decided_in_this_method": false}, "notes_on_the_results": {"notes": ["The remaining notes are on the crystal's structure and ground state.", "The crystal's structure is within 0.1 Å of space group R3.", "The crystal's relaxation began in space group R3 with 34 atoms in the primitive cell, and didn't keep that symmetry.", "The magnetic order is undecided, since the lowest states are too close to rank with confidence. The spins lie 8.7 Å or more apart and hardly couple, so they would be paramagnetic at all but the lowest temperatures.", "The electrons with a U may settle in several states, and this is the lowest that a search found in this cell."]}, "run_times": {"this_property": ["r²SCAN+U single point with electric field gradients (34 atoms, 120 k-points, spin-polarised): 2.0 min on 16 vCPUs (AMD EPYC)."]}}